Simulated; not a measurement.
{"formula": "VMoB2", "space_group": "Pmc2_1", "property": "orbital make-up of the electronic states", "method": {"name": "r²SCAN, with Löwdin's projections of the states", "program": "our DFT code", "known_error": "In our tests on 61 crystals, our DFT code and VASP agreed within 0.05 eV on a centre and 1 point on a share nine times in ten, but another choice of orbitals often changes a share by 10 to 60% of itself, and typically moves a centre by 0.1 eV, or by 0.3 for an early metal's d and 0.7 for a metal's p."}, "notes": ["Our DFT code projects the states on free atoms' orbitals, made orthogonal by Löwdin's method, and our own script averages over energy, so counts and shares are approximate.", "A shell's centre is the mean energy of the middle 80% of its filled states, over all its element's atoms, and its marks are the means around their 10% and 90% points. Its count includes its share of the bonds, so a formally empty shell has one too.", "Energies are from the Fermi level, and states are counted down to −17 eV. A shell may have gaps between its marks, so its centre is a mean and needn't be a level. Weight in a distant band can pull a mark far out, and the centre too.", "Densities of states are of both spins, and are converged to about 5%, except beside narrow peaks and in dips. Those at the Fermi level are averaged over about 0.1 eV, so beside a steep edge they take in its tail.", "The rest of the states lies in shells that aren't named, such as most elements' outer s, or in no orbital, as between the atoms. Most metals' empty p shells aren't projected on, so their neighbours' counts and shares take in part of that weight."], "caution": "The crystal's structure or ground state is in some doubt; see the notes after the results.", "values": {"filled_shells": {"V 3d": {"electrons_per_atom": 3.8, "centre_eV": -2.82, "lower_mark_eV": -6.2, "upper_mark_eV": -0.6}, "Mo 4d": {"electrons_per_atom": 5.2, "centre_eV": -3.77, "lower_mark_eV": -7.6, "upper_mark_eV": -1.2}, "B 2p": {"electrons_per_atom": 2.5, "centre_eV": -5.11, "lower_mark_eV": -9.3, "upper_mark_eV": -2.6}}, "states_at_the_fermi_level_per_eV_per_atom": 0.48, "mean_states_per_eV_per_atom_in_ranges_from_the_fermi_level": {"−1.5 to 0 eV": 0.28, "−0.3 to 0 eV": 0.4, "0 to 0.3 eV": 0.49, "0 to 1.5 eV": 0.67}, "shares_at_the_fermi_level_percent": {"V 3d": 54, "Mo 4d": 34, "B 2p": 9, "the rest": 3}, "states_at_the_fermi_level_per_eV_per_atom_of_its_element": {"V 3d": 1.04, "Mo 4d": 0.65, "B 2p": 0.087}}, "structure": {"cell": {"a": 3.035, "b": 4.417, "c": 5.774}, "sites": [["V", "2a", 0, 0.1289, 0], ["Mo", "2b", 0.5, 0.3693, 0.3492], ["B", "2a", 0, 0.3441, 0.6438], ["B", "2b", 0.5, 0.1354, 0.7119]], "relaxed_in": "r²SCAN", "starting_structure": "a calculated one from the Alexandria database"}, "ground_state": {"method": "r²SCAN", "program": "our DFT code", "energy_above_hull_meV_per_atom": 17, "magnetic_order": "none"}, "notes_on_the_results": {"notes": ["Within 1.5 eV of the Fermi level the density of states, per eV and atom and averaged over about 0.1 eV, is highest (0.82) at +0.90 eV. Within 1.5 eV of the Fermi level it is lowest (0.17) at −0.90 eV.", "The remaining notes are on the crystal's structure and ground state.", "The crystal lies 17 meV per atom above another structure of this formula, one built by analogy with a form of TaMoB₂, in space group Amm2."]}, "run_times": {"this_property": ["Our DFT code, r²SCAN single point with density of states (8 atoms, 576 k-points, 3,960-point k-mesh for the density of states): 17 s on 16 vCPUs (AMD EPYC)."]}}